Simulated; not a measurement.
{"fragment": "C2H4", "formula": "C2H4", "face": "MnP-type RhSi(011)", "about": "Part of a network of reactions for the thermal atomic layer deposition of RhSi on itself. The slab was cut from the crystal at rev-vdW-DF2's lattice (a = 5.570, b = 3.107, c = 6.393 Å), and is 7.0 Å thick, with its lowest 50% of atoms held and Si outermost. In rev-vdW-DF2 it had the lowest surface energy of 38 endings of 9 low-index faces that aren't polar, each in its smallest cell, at chemical potentials midway between those of the film's equilibria with its two neighbouring solids. In rev-vdW-DF2's tests of this slab with Cl, CO and an adatom, a finer k-mesh than the energies' moved an energy of adsorption by up to 0.02 eV (1.2%), and more held layers by 0.05 eV (3.8%), where the percentages are of those energies' mean size. The film is taken to be this form of the crystal, though it may grow in another, or be amorphous.", "method": "Plane-wave PAW DFT. rev-vdW-DF2 made the structures and vibrations, from starts that learned potentials proposed, and r²SCAN+rVV10, optB88-vdW and RPBE are single points on those structures. optB88-vdW is close kin to rev-vdW-DF2, so their agreement shows little, and RPBE has no dispersion, so it binds large fragments too weakly. A star marks what is adsorbed. Each fragment is alone in its cell on a clean face, where a film that grows is crowded and rough. Energies are electronic, with no zero-point energy unless they say so. The slab is Rh48Si48, with its lowest 48 atoms held, in a cell of 1.58 nm² by 22.5 Å, with a dipole correction. Its k-mesh is 2×2 shifted for structures and 2×2 shifted for energies, which are extrapolated from a Gaussian smearing of 0.2 eV. Each energy had a search for lower electronic states. rev-vdW-DF2's also tested for a magnet, and the other methods have spin only where it found one. Free molecules and solids were relaxed in rev-vdW-DF2 too, in cells and meshes of their own, and each method has one cutoff for them and the slab. Atoms count as bonded within 1.22 times the sum of their covalent radii plus 0.1 Å, and hollows of different stacking aren't told apart. Wavenumbers are with the slab held still, so by the reduced mass the stretch of a bond to one of its atoms is too low, by up to about half where that atom is much the lighter.", "search": "The learned potential PET-MAD relaxed 40 starts, which were made by docking it at random sites. It then tried 16 changes to the lowest. Another learned potential relaxed 96 more starts. DFT relaxed 4 of the proposed structures. Its state came from none of those searches' starts, but from a second search or a saddle's descent.", "known_errors": ["Against 9 binding energies of H, O and small molecules on Ru, Rh and Ir, derived from measurements, the mean absolute error was 0.33 eV (29% of the mean size) in rev-vdW-DF2, 0.49 (43%) in r²SCAN+rVV10, 0.33 (29%) in optB88-vdW and 0.29 (25%) in RPBE. In rev-vdW-DF2, all of them were too strong. RPBE's error is mostly that of NH₃ and two alkanes, which it binds too weakly or not at all. In rev-vdW-DF2, 7 differences between them of over 0.2 eV (0.61 on average) were 25% off, and 100% had the right sign. So rev-vdW-DF2 missed our pass mark (0.2 eV and 25%, with differences under 50% off and 85% right in sign). Trends between faces are barely tested. No measured case had a halogen, a precursor or a large ligand, or was on Mo or a compound.", "A random 75 early fragments were searched again, about three times as hard and from another seed. In rev-vdW-DF2 that found a state over 0.1 eV lower (3% of a mean formation energy) in 6 of them, by at most 0.8 eV. The larger ones among them had had about 50 to 65 starts on PET-MAD, where later ones have 112."], "adsorption_energy_eV": {"reaction": "C2H4(g) → C2H4*", "rev-vdW-DF2": -1.03, "r²SCAN+rVV10": -1.18, "optB88-vdW": -1.08, "RPBE": -0.53, "range": "0.65 eV, 68% of their mean size (0.15 eV without RPBE)", "signs": "agree"}, "formation_energy_eV": {"reaction": "2 CH4(g) → C2H4* + 2 H2(g)", "rev-vdW-DF2": 1.32, "r²SCAN+rVV10": 1.43, "optB88-vdW": 1.24, "RPBE": 1.9, "range": "0.66 eV, 45% of their mean size (0.19 eV without RPBE)", "signs": "agree"}, "desorption": {"about": "Whole, by detailed balance with an ideal gas, assuming that every collision sticks with no barrier, on 15 sites a nm². It may react sooner. The adsorbate's atoms vibrate harmonically on a rigid slab, with imaginary modes and those under 50 cm⁻¹ raised to that, which understates the entropy of what is loosely bound.", "°C": [200, 300, 400], "rev-vdW-DF2_zero_point_change_on_adsorbing_eV": 0.06, "free_energy_of_adsorption_at_10_Pa_eV": {"rev-vdW-DF2": [0.23, 0.49, 0.74], "r²SCAN+rVV10": [0.08, 0.34, 0.59], "optB88-vdW": [0.19, 0.45, 0.7], "RPBE": [0.74, 0.99, 1.25]}, "log10_rate_constant_per_s": {"rev-vdW-DF2": [6.6, 8.4, 9.7], "r²SCAN+rVV10": [5.0, 7.1, 8.5], "optB88-vdW": [6.2, 8.1, 9.3], "RPBE": [12.0, 12.9, 13.4], "range": [7.0, 5.8, 4.9], "range_without_RPBE": [1.6, 1.3, 1.2]}}, "in_rev-vdW-DF2": {"bonded": "C to 1 Si (×2)", "bonds_to_the_slab_Å": {"C1–Si(s)": [1.95], "C4–Si(s)": [1.95]}, "own_bonds_Å": {"C1–H2": 1.1, "C1–H3": 1.1, "C1–C4": 1.57, "C4–H5": 1.1, "C4–H6": 1.1}, "bader_charge_e": -1.17, "bader_charges_e": {"C1": -0.61, "H2": 0.01, "H3": 0.01, "C4": -0.61, "H5": 0.01, "H6": 0.01}, "work_function_eV": {"clean": 4.84, "with_it": 4.72}, "largest_move_of_a_slab_atom_Å": 0.4, "wavenumbers_cm-1": "111 142 265 460 537 626 698 888 996 1039 1149 1193 1373 1382 2924 2933 2967 2985", "poses_and_their_eV_above_it_on_the_structures_mesh": [["C to 1 Si (×2)", 0.0], ["C to 1 Si; C to 1 Rh", 0.1], ["C to 1 Rh; C to 1 Si", 0.15], ["C to 1 Rh; C to 1 Si", 0.35]], "structure_Å": "C1 0.00 0.00 2.04; H2 -0.77 -0.27 2.78; H3 0.93 -0.52 2.33; C4 0.22 1.55 2.04; H5 -0.71 2.07 2.31; H6 0.97 1.83 2.80; Si(s) -0.45 -0.71 0.29; Si(s) 0.75 2.23 0.29"}, "run_times": ["a search for a fragment's poses with the learned potential PET-MAD (102 atoms): 158 s on 16 vCPUs (AMD EPYC).", "relaxations with a learned potential, and not DFT (102 atoms): 13 s on one shared H100.", "rev-vdW-DF2 relaxation of a slab, 5 runs (96 to 102 atoms): 34 to 142 s each on 16 vCPUs (AMD EPYC, Intel Xeon).", "rev-vdW-DF2 single point on a slab, with a search for lower electronic states, 3 runs (96 to 102 atoms): 20 to 323 s each on 16 vCPUs (AMD EPYC, Intel Xeon).", "r²SCAN+rVV10 single point on a slab, with a search for lower electronic states, 2 runs (96 to 102 atoms): 98 to 139 s each on 16 vCPUs (AMD EPYC).", "optB88-vdW single point on a slab, with a search for lower electronic states, 2 runs (96 to 102 atoms): 34 to 200 s each on 16 vCPUs (AMD EPYC, Intel Xeon).", "RPBE single point on a slab, with a search for lower electronic states, 2 runs (96 to 102 atoms): 19 to 34 s each on 16 vCPUs (AMD EPYC).", "rev-vdW-DF2 force constants of an adsorbate by finite differences in the DFT code (102 atoms): 1,096 s on 16 vCPUs (Intel Xeon)."]}